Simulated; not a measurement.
{"material": "amorphous SiO₂/largely crystalline HfO₂ with an oxide layer of 75% W and 25% Ge", "family": "dipole layers between amorphous silica and largely crystalline hafnia", "design": {"dopant": "W", "codopant": "Ge", "share": 25}, "added_cations_1e14_per_cm2": {"Ge": 1.81, "W": 5.44}, "method": "Learned potentials made this structure. NEP89 quenched the two films, and PET-MAD relaxed them, and then, with every mass set to 25 u, melted the middle of the stack at 5000 K, held it at 3200 K for 4.5 ps, cooled it to 1400 K in 9 ps and then to 100 K, and relaxed it. r²SCAN at 500 eV (PAW, Γ point, dipole correction) then relaxed it for up to 12 steps, towards 0.12 eV/Å. Atoms tagged 0 stayed where the potentials put them, and those tagged 2 moved as one body. The undoped stacks' and crystalline oxides' values were calculated beforehand in the DFT code, with the same PAW files. A threshold shift is the vacuum step of a blank, which is the same stack with a layer of HfO₂, less this stack's.", "check_against_measurements": "This method missed its check: for six elements, differences between mean shifts were 0.32 V off, where 0.25 was allowed and predicting no change gives 0.44. That supports a large change's direction, and not its size. The other quantities are unchecked. No measured shift was compared for Ge. No measured shift was compared for W.", "limits": "There is no silicon channel, gate metal or fixed charge, and the layer was put at the interface by hand. The potentials have no explicit long-range electrostatics. PET-MAD's energies favour large dipoles more than r²SCAN's do, so it probably exaggerates differences between layers. The slab's free faces can set its gap. The melt's height is fixed by an assumed volume for each oxide, which the added thickness mostly repeats.", "note": "This is one small glass. Its step scatters from glass to glass by 0.6 to 1.2 V, depending on the layer, so only the mean of many is a prediction. A state's shares are as the DFT code divides it among the atoms, and another division would give other shares.", "zero_of_the_shifts": "The blank only adds HfO₂ to HfO₂, which should shift nothing, yet its vacuum step lies 0.26 ± 0.05 V from that of the stack with no layer, for an unknown cause. So the zero of these shifts is unsure by about that much, and those from the blank were mostly more negative than the measured ones.", "threshold_shift_of_all_cells_V": {"mean": -0.291, "standard_error": 0.09, "cells": 120, "mean_from_the_stack_with_no_layer": -0.028}, "r2SCAN": {"vacuum_step_hafnia_less_silica_eV": -1.21, "slab_gap_eV": 2.879, "highest_filled_state_shares": {"O": 0.96, "Si": 0.0, "Hf": 0.02, "W": 0.01, "Ge": 0.01}, "lowest_empty_state_shares": {"O": 0.36, "Si": 0.0, "Hf": 0.06, "W": 0.59, "Ge": 0.0}, "threshold_shift_V": -0.186, "largest_force_left_eV_per_angstrom": 0.076, "dopants": {"Ge": {"effective_coordination_number": 3.97, "oxygen_bond_angstrom": 1.734, "share_of_its_oxygens_on_Si": 0.62, "share_of_its_oxygens_on_Hf": 0.12}, "W": {"effective_coordination_number": 4.68, "oxygen_bond_angstrom": 1.849, "share_of_its_oxygens_on_Si": 0.17, "share_of_its_oxygens_on_Hf": 0.63}}, "Si_O_Si_bridges": 43, "oxygens_on_one_Si": 10, "O_O_bonds": 0}, "structure_from_the_learned_potentials": {"cell_angstrom": [10.5, 10.5, 30.0], "elements": "O O Si O Si O O O O O Si Si O O O O O O O Si O O Si O O O O O Si O O O O Si O Si O Si O O Si O O O Si O O O Si O Si Si Si Si Si O O O O O O O O O Si Si Si Si O Si O Si O O O Hf O O O O O O O Hf Hf O O O O O Hf Hf O O O O O O Hf Hf O O Hf O Hf O O Hf Hf O Hf Hf O O Hf O Hf O O Hf O O O O O O Hf O Hf O O Hf O O O Hf O Hf Hf O O Hf Hf O O O W O O O O W O O O O O W O O O W O W O O O Ge Ge O W O O O", "tags": "111011001000011111000100110010101011101010011011010000000011000001111111212212121112222111212211112111111221122112221222212122221122111211222112111111111111111111111111111111", "positions_angstrom": [[2.3, 9.884, 12.652], [10.378, 4.674, 9.578], [1.313, 0.659, 9.202], [2.556, 7.418, 8.586], [2.236, 8.982, 14.005], [6.204, 2.36, 12.008], [2.048, 0.667, 7.759], [3.734, 3.728, 5.826], [1.264, 9.611, 9.69], [0.396, 8.59, 7.542], [4.088, 7.032, 8.236], [5.14, 9.681, 6.707], [4.251, 5.845, 7.148], [1.587, 9.872, 15.239], [4.336, 10.281, 10.986], [8.184, 4.109, 12.137], [0.345, 7.254, 9.859], [0.321, 5.818, 12.1], [7.866, 5.01, 7.437], [4.957, 4.532, 6.51], [5.914, 10.472, 7.908], [10.402, 1.44, 8.992], [1.022, 4.642, 8.399], [4.654, 8.32, 7.446], [8.32, 10.442, 8.999], [6.47, 9.078, 10.18], [7.579, 8.41, 7.737], [7.849, 2.363, 8.176], [7.824, 2.549, 11.976], [9.134, 9.117, 5.665], [8.423, 1.624, 13.153], [1.551, 3.405, 7.488], [7.072, 4.327, 9.791], [1.189, 8.236, 8.89], [5.091, 8.096, 12.157], [10.204, 5.987, 10.607], [6.184, 5.745, 11.835], [7.139, 3.821, 8.256], [4.372, 3.819, 13.679], [9.204, 5.132, 5.294], [0.841, 6.117, 13.624], [6.347, 9.361, 5.631], [3.873, 10.435, 6.034], [2.343, 4.977, 9.368], [4.926, 6.544, 12.46], [7.524, 7.031, 5.55], [4.208, 3.753, 10.689], [3.697, 8.604, 14.611], [2.306, 0.413, 6.176], [2.147, 1.217, 10.484], [7.704, 5.474, 5.888], [7.001, 9.549, 8.732], [0.225, 5.644, 5.681], [2.143, 3.384, 5.946], [7.676, 8.526, 6.112], [5.615, 3.677, 7.727], [6.231, 4.824, 5.482], [2.024, 1.841, 5.442], [4.655, 6.289, 9.555], [8.49, 1.961, 10.656], [0.423, 7.21, 5.225], [0.58, 5.734, 7.275], [1.295, 9.807, 5.51], [1.266, 4.502, 5.117], [0.193, 8.676, 5.95], [3.628, 5.227, 10.326], [7.486, 5.164, 11.108], [8.784, 1.457, 9.178], [8.609, 6.265, 10.761], [5.634, 9.463, 11.532], [3.529, 1.651, 12.602], [3.019, 0.458, 11.653], [9.151, 6.831, 23.049], [6.6, 9.324, 17.685], [7.401, 9.583, 24.822], [5.654, 8.294, 24.442], [3.783, 0.204, 21.187], [2.156, 4.311, 22.859], [4.025, 3.076, 20.719], [3.905, 1.901, 24.881], [10.375, 5.617, 17.65], [8.357, 4.147, 15.808], [0.375, 2.979, 21.043], [9.157, 3.052, 24.447], [0.403, 0.467, 23.348], [5.659, 4.302, 22.862], [0.407, 1.901, 24.876], [5.418, 5.829, 19.292], [0.574, 0.318, 21.2], [7.418, 2.824, 21.106], [9.152, 8.295, 24.441], [8.911, 9.078, 20.596], [3.898, 9.585, 24.817], [7.402, 7.143, 24.869], [2.489, 5.548, 19.256], [7.578, 5.312, 17.772], [3.946, 5.504, 21.268], [7.088, 8.155, 20.352], [7.403, 5.712, 23.342], [6.883, 7.25, 18.232], [7.337, 0.086, 21.207], [2.163, 0.095, 19.161], [6.689, 3.508, 16.901], [9.07, 7.601, 19.08], [2.125, 4.079, 20.665], [3.9, 7.145, 24.868], [3.903, 4.34, 24.814], [2.073, 9.373, 20.82], [0.461, 6.909, 19.217], [0.399, 9.586, 24.813], [3.901, 5.714, 23.342], [9.104, 4.038, 20.788], [7.512, 5.373, 21.163], [7.407, 1.899, 24.883], [3.904, 0.467, 23.354], [0.405, 4.342, 24.81], [3.725, 1.525, 19.463], [5.657, 9.553, 22.864], [2.154, 6.833, 23.044], [5.657, 3.049, 24.449], [2.156, 1.581, 23.06], [5.587, 0.029, 15.398], [5.653, 6.827, 23.052], [2.332, 7.887, 19.394], [2.15, 9.557, 22.859], [9.155, 4.306, 22.859], [2.156, 3.053, 24.445], [5.656, 1.578, 23.067], [5.566, 9.381, 20.759], [0.312, 8.269, 20.81], [9.154, 1.582, 23.063], [7.405, 0.464, 23.356], [6.242, 3.207, 18.949], [0.268, 5.495, 20.774], [0.698, 0.909, 17.401], [2.152, 8.297, 24.438], [5.011, 4.231, 16.206], [5.843, 4.242, 20.655], [0.402, 5.716, 23.337], [7.408, 4.339, 24.817], [9.147, 9.556, 22.862], [7.467, 1.487, 19.557], [0.321, 1.481, 19.518], [0.404, 7.146, 24.864], [4.348, 1.63, 17.573], [8.257, 10.37, 15.164], [9.123, 5.708, 16.352], [8.305, 7.267, 16.446], [4.911, 8.146, 19.093], [9.157, 2.732, 19.172], [3.144, 6.128, 16.055], [3.856, 6.808, 19.858], [2.007, 5.074, 13.98], [6.955, 1.411, 17.426], [6.449, 10.217, 12.727], [6.693, 2.27, 15.064], [10.154, 5.964, 14.78], [1.758, 10.004, 17.086], [2.483, 3.248, 15.913], [3.882, 8.056, 21.298], [5.568, 0.432, 19.403], [5.512, 0.16, 17.171], [4.927, 6.303, 14.058], [3.428, 4.443, 15.177], [3.535, 6.0, 11.768], [5.622, 7.22, 16.635], [9.122, 0.15, 19.369], [4.402, 7.242, 15.469], [4.581, 2.962, 12.202], [2.017, 2.673, 19.207], [7.151, 0.744, 14.232], [0.876, 8.58, 17.585], [3.624, 9.75, 17.16], [1.346, 7.67, 13.706]]}, "structure_after_r2SCAN": {"cell_angstrom": [10.5, 10.5, 30.0], "elements": "O O Si O Si O O O O O Si Si O O O O O O O Si O O Si O O O O O Si O O O O Si O Si O Si O O Si O O O Si O O O Si O Si Si Si Si Si O O O O O O O O O Si Si Si Si O Si O Si O O O Hf O O O O O O O Hf Hf O O O O O Hf Hf O O O O O O Hf Hf O O Hf O Hf O O Hf Hf O Hf Hf O O Hf O Hf O O Hf O O O O O O Hf O Hf O O Hf O O O Hf O Hf Hf O O Hf Hf O O O W O O O O W O O O O O W O O O W O W O O O Ge Ge O W O O O", "tags": "111011001000011111000100110010101011101010011011010000000011000001111111212212121112222111212211112111111221122112221222212122221122111211222112111111111111111111111111111111", "positions_angstrom": [[2.175, 9.896, 12.473], [10.328, 4.663, 9.521], [1.291, 0.662, 9.179], [2.556, 7.418, 8.586], [2.031, 9.002, 13.812], [6.205, 2.368, 11.963], [2.048, 0.667, 7.759], [3.734, 3.728, 5.826], [1.266, 9.618, 9.683], [0.396, 8.59, 7.542], [4.088, 7.032, 8.236], [5.14, 9.681, 6.707], [4.251, 5.845, 7.148], [1.322, 9.918, 14.982], [4.265, 10.238, 10.847], [8.138, 4.164, 12.131], [0.308, 7.255, 9.818], [0.18, 5.764, 11.994], [7.866, 5.01, 7.437], [4.957, 4.532, 6.51], [5.914, 10.472, 7.908], [10.38, 1.418, 8.933], [1.022, 4.642, 8.399], [4.654, 8.32, 7.446], [8.281, 10.458, 9.081], [6.418, 9.004, 10.129], [7.579, 8.41, 7.737], [7.849, 2.363, 8.176], [7.827, 2.596, 11.953], [9.134, 9.117, 5.665], [8.381, 1.626, 13.118], [1.551, 3.405, 7.488], [7.029, 4.313, 9.789], [1.189, 8.236, 8.89], [4.981, 8.094, 12.103], [10.109, 5.99, 10.507], [6.132, 5.766, 11.828], [7.139, 3.821, 8.256], [4.218, 3.85, 13.544], [9.204, 5.132, 5.294], [0.671, 6.144, 13.488], [6.347, 9.361, 5.631], [3.873, 10.435, 6.034], [2.317, 4.973, 9.362], [4.836, 6.541, 12.41], [7.524, 7.031, 5.55], [4.206, 3.727, 10.625], [3.461, 8.595, 14.447], [2.306, 0.413, 6.176], [2.123, 1.278, 10.426], [7.704, 5.474, 5.888], [7.001, 9.549, 8.732], [0.225, 5.644, 5.681], [2.143, 3.384, 5.946], [7.676, 8.526, 6.112], [5.615, 3.677, 7.727], [6.231, 4.824, 5.482], [2.024, 1.841, 5.442], [4.652, 6.27, 9.542], [8.552, 2.052, 10.645], [0.423, 7.21, 5.225], [0.58, 5.734, 7.275], [1.295, 9.807, 5.51], [1.266, 4.502, 5.117], [0.193, 8.676, 5.95], [3.617, 5.2, 10.289], [7.426, 5.19, 11.082], [8.778, 1.47, 9.186], [8.517, 6.292, 10.646], [5.547, 9.427, 11.437], [3.582, 1.57, 12.535], [2.984, 0.452, 11.548], [8.808, 6.829, 22.758], [6.299, 9.375, 17.471], [7.058, 9.582, 24.532], [5.311, 8.293, 24.152], [3.448, 0.21, 20.903], [1.812, 4.309, 22.568], [3.691, 3.104, 20.427], [3.562, 1.899, 24.591], [10.109, 5.646, 17.432], [8.068, 4.266, 15.507], [0.013, 2.995, 20.752], [8.814, 3.05, 24.156], [0.06, 0.465, 23.058], [5.316, 4.301, 22.572], [0.064, 1.899, 24.585], [5.105, 5.875, 19.046], [0.231, 0.331, 20.899], [7.096, 2.84, 20.837], [8.809, 8.294, 24.15], [8.605, 9.117, 20.322], [3.555, 9.583, 24.526], [7.059, 7.141, 24.579], [2.152, 5.588, 18.991], [7.387, 5.353, 17.59], [3.596, 5.516, 20.979], [6.785, 8.172, 20.109], [7.06, 5.71, 23.052], [6.638, 7.276, 18.03], [7.008, 0.096, 20.926], [1.837, 0.12, 18.873], [6.483, 3.552, 16.664], [8.772, 7.663, 18.816], [1.772, 4.105, 20.377], [3.557, 7.143, 24.578], [3.56, 4.338, 24.524], [1.738, 9.405, 20.532], [0.169, 6.947, 18.953], [0.056, 9.584, 24.523], [3.558, 5.712, 23.052], [8.756, 4.071, 20.487], [7.172, 5.395, 20.884], [7.064, 1.897, 24.593], [3.56, 0.465, 23.064], [0.062, 4.34, 24.52], [3.384, 1.553, 19.192], [5.314, 9.552, 22.574], [1.811, 6.831, 22.754], [5.314, 3.047, 24.159], [1.813, 1.579, 22.77], [5.341, 0.096, 15.153], [5.31, 6.825, 22.762], [2.033, 7.942, 19.1], [1.807, 9.555, 22.568], [8.812, 4.304, 22.569], [1.813, 3.051, 24.154], [5.313, 1.576, 22.777], [5.247, 9.402, 20.475], [-0.002, 8.288, 20.546], [8.811, 1.58, 22.772], [7.062, 0.462, 23.065], [5.95, 3.265, 18.689], [-0.056, 5.514, 20.511], [0.381, 0.944, 17.123], [1.809, 8.295, 24.148], [4.813, 4.298, 16.068], [5.504, 4.262, 20.376], [0.059, 5.714, 23.046], [7.064, 4.338, 24.527], [8.804, 9.554, 22.572], [7.134, 1.507, 19.287], [-0.029, 1.522, 19.219], [0.06, 7.144, 24.574], [4.025, 1.646, 17.32], [8.036, 10.396, 15.102], [8.861, 5.777, 16.123], [8.038, 7.327, 16.197], [4.579, 8.21, 18.85], [8.811, 2.763, 18.866], [2.916, 6.145, 15.953], [3.537, 6.84, 19.588], [1.853, 5.128, 13.848], [6.631, 1.444, 17.192], [6.378, 10.209, 12.594], [6.498, 2.321, 14.86], [9.968, 6.02, 14.612], [1.45, 10.043, 16.831], [2.31, 3.254, 15.723], [3.556, 8.049, 21.043], [5.234, 0.474, 19.15], [5.2, 0.184, 16.924], [4.761, 6.302, 13.998], [3.242, 4.476, 15.025], [3.467, 5.976, 11.71], [5.386, 7.259, 16.481], [8.788, 0.184, 19.088], [4.144, 7.266, 15.349], [4.564, 2.934, 12.137], [1.676, 2.701, 18.938], [7.007, 0.774, 14.091], [0.548, 8.622, 17.309], [3.324, 9.772, 16.902], [1.135, 7.704, 13.5]]}, "run_times": ["melt and quench of 2 cells with the learned potential PET-MAD, 64 runs (174 atoms): 2,269 to 6,109 s each on 4 vCPUs (AMD EPYC, Intel Xeon).", "r²SCAN relaxation, 127 runs (174 atoms): 127 to 1,361 s each on 16 vCPUs (AMD EPYC, Intel Xeon).", "HSE06 single point, 4 runs (174 atoms): 421 to 807 s each on 16 vCPUs (AMD EPYC, Intel Xeon)."]}